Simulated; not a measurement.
{"formula": "Ti2Rh2SbAs", "space_group": "Pm", "property": "Mössbauer parameters", "of": {"nucleus": "121Sb"}, "method": {"name": "r²SCAN", "program": "dft", "known_error": "In our tests its isomer shifts missed 16 measured ones by 0.5 mm/s on average, and its quadrupole couplings missed 83 measured ones of various elements, three of them Sb's, by 10% in the median."}, "notes": ["The parameters are for atoms at rest. Velocities are for the γ ray of 37.13 keV. The coupling is eQVzz, for the ground level's tabulated quadrupole moment Q of −543 mb (Stone, IAEA, INDC(NDS)-0833, 2021). A site's number counts its element's sites in the structure's order.", "The isomer shift is against InSb, from the density at the nucleus by a straight line that is fitted to the measured shifts of 16 sites. In our tests that line put InSb itself at +0.47 mm/s, and not at zero. How well it ranks similar crystals hasn't been tested.", "Spin–orbit coupling is left out, which can move the gradients at and beside Sb. In our tests it moved some heavy elements' by next to nothing, and Bi's in Bi₂Se₃ by over half.", "Where the asymmetry is near 1, the signs and Vzz's axis say little."], "caution": "The crystal's structure or ground state is in some doubt; see the notes after the results.", "structure": {"cell": {"a": 10.365, "b": 4.228, "c": 10.377, "beta": 109.5}, "sites": [["Ti", "1a", 0, 0, 0], ["Ti", "1a", 0.242, 0, 0.7521], ["Ti", "1a", 0.4932, 0, 0.4865], ["Ti", "1a", 0.7484, 0, 0.2462], ["Ti", "1b", 0.1203, 0.5, 0.363], ["Ti", "1b", 0.3678, 0.5, 0.1224], ["Ti", "1b", 0.6268, 0.5, 0.8768], ["Ti", "1b", 0.8684, 0.5, 0.6208], ["Rh", "1a", 0.2417, 0, 0.9986], ["Rh", "1a", 0.4967, 0, 0.7472], ["Rh", "1a", 0.7386, 0, 0.4892], ["Rh", "1a", 0.9984, 0, 0.2416], ["Rh", "1b", 0.1186, 0.5, 0.6287], ["Rh", "1b", 0.3684, 0.5, 0.3623], ["Rh", "1b", 0.6286, 0.5, 0.1279], ["Rh", "1b", 0.8779, 0.5, 0.8781], ["Sb", "1a", 0.4963, 0, 0.9988], ["Sb", "1a", 0.7474, 0, 0.7461], ["Sb", "1a", 0.9955, 0, 0.4949], ["Sb", "1b", 0.3691, 0.5, 0.6189], ["As", "1a", 0.2455, 0, 0.2447], ["As", "1b", 0.1212, 0.5, 0.8745], ["As", "1b", 0.6196, 0.5, 0.3692], ["As", "1b", 0.8733, 0.5, 0.1222]], "relaxed_in": "r²SCAN", "starting_structure": "a calculated one from the Open Quantum Materials Database"}, "values": {"sites": {"Sb1": {"isomer_shift_mm_per_s": 2.68, "quadrupole_coupling_mm_per_s": 0.36, "Vzz_1e21_V_per_m2": -0.82, "asymmetry": 0.45, "Vzz_axis": "at 32° to its shortest bond (to Rh)"}, "Sb2": {"isomer_shift_mm_per_s": 2.67, "quadrupole_coupling_mm_per_s": -0.91, "Vzz_1e21_V_per_m2": 2.08, "asymmetry": 0.82, "Vzz_axis": "at 73° to its shortest bond (to Rh)"}, "Sb3": {"isomer_shift_mm_per_s": 2.64, "quadrupole_coupling_mm_per_s": -0.83, "Vzz_1e21_V_per_m2": 1.88, "asymmetry": 0.48, "Vzz_axis": "at 86° to its shortest bond (to Rh)"}, "Sb4": {"isomer_shift_mm_per_s": 2.62, "quadrupole_coupling_mm_per_s": -0.89, "Vzz_1e21_V_per_m2": 2.04, "asymmetry": 0.81, "Vzz_axis": "towards a neighbouring Rh"}}, "mean_isomer_shift_mm_per_s": 2.65}, "ground_state": {"method": "r²SCAN", "program": "dft", "energy_above_hull_meV_per_atom": 18, "magnetic_order": "none"}, "notes_on_the_results": {"notes": ["By Löwdin's projections, Sb2's valence shell holds 1.53 s and 3.74 p electrons, of which the p orbital along the axis of Vzz holds 1.24 electrons, and the two across it 1.25 each on average; Sb3's valence shell holds 1.53 s and 3.75 p electrons, of which the p orbital along the axis of Vzz holds 1.24 electrons, and the two across it 1.25 each on average; Sb4's valence shell holds 1.54 s and 3.75 p electrons, of which the p orbital along the axis of Vzz holds 1.24 electrons, and the two across it 1.25 each on average. These counts move charge from anions to cations, so they compare only between sites with like neighbours, and to about 0.03 electron. In our tests an imbalance of under 0.2 electron followed the gradient poorly. In a few test crystals an s electron was worth about −19 mm/s of shift, and a p electron +1.", "The remaining notes are on the crystal's structure and ground state.", "Without spin–orbit coupling, a narrow gap in r²SCAN of a compound of Sb, Te, Hg or Tl can be too wide as well as too narrow."]}, "run_times": {"this_property": ["r²SCAN single point with electric field gradients (24 atoms, 100 k-points): 37 s on 16 vCPUs (AMD EPYC).", "r²SCAN single point (24 atoms, 100 k-points): 68 s on 16 vCPUs (AMD EPYC).", "Together these used 28 vCPU-minutes."]}}